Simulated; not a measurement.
{"material": "amorphous Si₇₈Al₁₄B₈ oxynitride with 14% N", "family": "silicate glasses and oxynitrides", "design": {"base": "Si", "second": "Al", "second_percent": 14, "third": "B", "third_percent": 8, "fourth": null, "fourth_percent": 0, "nitrogen": 14}, "nominal_atomic_percent": {"Al": 5.06, "B": 2.89, "N": 8.94, "O": 54.91, "Si": 28.2}, "method": "One cell of this glass, which learned potentials quenched from the melt and DFT then relaxed. One cell's values scatter about the glass's. Springs kept the hot anions from pairing. So fast a quench leaves more disorder than a real glass has, and the composition may really crystallise or unmix. VASP then calculated the cells in r²SCAN+rVV10 at one k-point, without spin. A learned potential proposes how the ions follow a strain or a field, and directions in which it slides are pinned. That can leave one cell's modulus a fifth too high. The moduli are Voigt's averages, an upper bound. Neighbours are counted within 1.32 times the cation's usual distance to its three nearest anions, and their means are over the cations. The mean bond length averages each kind of bond's median. The formation energy is from the elements' crystals and molecules, with no correction. The electrons' responses are plain r²SCAN's. The spectrum is of independent electrons on a finer mesh, with the empty bands raised by HSE06's shift. Tauc's line is fitted where α is 30,000 to 200,000 per cm, and no gap is given where it ends well below the cells' lowest transitions. The index is at 633 nm, from ε∞ in a finite field, with that spectrum's dispersion.", "check_against_measurements": {"summary": "Against measurements on dense films and bulk glasses of oxides and oxynitrides, this method's mean error, and its root-mean-square error in a change, were: density 1% low and 5% (45 cases); Young's modulus 18% low and 21% (29 cases); index 1% high and 3% (34 cases); dielectric constant κ 3% low and 37% (76 cases); Tauc gap 13% low and 23% (31 cases, and 1 with no value). Over amorphous materials of all sorts, they were 1% high and 2% for 50 bond lengths, and 1% high and 13% for 53 coordination numbers. No formation energy or thermal conductivity was compared.", "properties": {"density": {"bar": "met", "least_change_taken_as_resolved": "12%"}, "Young's modulus": {"bar": "missed, with an error in a change of 21% (23% among films), against a bar of 11% and 64% for predicting no change", "least_change_taken_as_resolved": "26%"}, "refractive index": {"bar": "missed, with an error in a change of 4.1% among films, against a bar of 3.5% and 19% for predicting no change", "least_change_taken_as_resolved": "7%"}, "dielectric constant κ": {"bar": "missed, with an error in a change of 37% (45% among films), against a bar of 15% and 90% for predicting no change", "least_change_taken_as_resolved": "57%"}, "Tauc gap": {"bar": "missed, with an error in a change of 23%, against a bar of 9% and 39% for predicting no change", "least_change_taken_as_resolved": "26%"}, "mean bond length": {"bar": "missed, with an error in a change of 2.7% among films, against a bar of 2% and 22% for predicting no change", "least_change_taken_as_resolved": "4%"}, "mean coordination number": {"bar": "missed, with an error in a change of 13% (15% among films), against a bar of 10% and 69% for predicting no change", "least_change_taken_as_resolved": "17%"}}}, "atoms_in_the_cell": {"Al": 4, "B": 3, "N": 9, "O": 55, "Si": 29}, "density_g_per_cm3": 2.466, "youngs_modulus_gpa": 100.569, "mean_coordination": 3.944, "mean_bond_length_angstrom": 1.642, "formation_energy_ev_per_atom": -2.62, "static_dielectric_constant": 4.871, "refractive_index": 1.578, "tauc_gap_ev": 5.902, "bulk_modulus_gpa": 66.329, "shear_modulus_gpa": 40.315, "electronic_dielectric_constant": 2.454, "hse06_gap_between_levels_at_gamma_ev": 4.795, "failures": [], "structure_from_the_learned_potential": {"cubic_cell_side_angstrom": 10.976, "positions_angstrom": {"Al": [[1.046, 10.198, 0.656], [7.141, 10.737, 4.538], [3.018, 1.471, 3.582], [10.006, 7.901, 0.105]], "B": [[1.158, 1.127, 6.031], [3.721, 10.529, 1.543], [6.02, 2.386, 3.42]], "N": [[3.034, 6.784, 0.975], [10.247, 6.991, 3.398], [2.755, 9.609, 0.91], [5.027, 10.845, 0.915], [9.009, 0.145, 8.115], [2.095, 0.588, 5.124], [4.702, 2.421, 2.853], [5.924, 0.402, 9.087], [9.414, 4.743, 2.8]], "O": [[0.454, 6.991, 10.885], [5.786, 6.87, 0.617], [8.503, 7.073, 0.186], [9.49, 9.04, 9.672], [1.641, 2.432, 3.103], [4.042, 5.682, 9.894], [7.564, 7.044, 2.536], [7.295, 9.135, 8.093], [9.528, 0.771, 10.686], [4.355, 8.415, 2.738], [2.309, 6.463, 5.756], [3.564, 7.466, 7.84], [1.044, 5.364, 2.014], [1.714, 4.796, 10.589], [0.657, 4.822, 4.584], [7.559, 4.667, 8.175], [5.733, 4.401, 5.308], [6.236, 1.544, 4.633], [1.122, 4.668, 7.244], [4.408, 5.019, 7.475], [0.966, 2.25, 6.691], [3.038, 3.956, 5.52], [3.43, 0.015, 2.774], [7.181, 0.775, 0.39], [7.974, 5.745, 4.663], [8.526, 3.028, 0.895], [1.217, 2.75, 9.25], [5.299, 2.416, 10.971], [1.769, 8.938, 6.306], [0.237, 9.529, 4.139], [5.474, 6.69, 4.207], [4.644, 4.605, 1.239], [7.144, 9.119, 0.993], [7.631, 2.544, 6.791], [0.347, 2.816, 0.786], [9.92, 2.16, 2.922], [9.91, 3.379, 7.96], [4.905, 2.483, 6.725], [9.727, 8.914, 6.946], [7.284, 0.054, 2.828], [6.275, 9.248, 4.463], [0.192, 0.003, 6.313], [7.207, 3.018, 3.061], [5.999, 6.726, 8.871], [7.943, 2.483, 9.447], [0.538, 10.451, 9.938], [8.723, 10.808, 5.29], [8.651, 6.939, 8.303], [6.642, 6.592, 6.544], [6.538, 0.215, 6.591], [2.904, 2.645, 0.575], [4.036, 8.459, 5.411], [1.734, 7.965, 2.894], [10.7, 8.957, 1.454], [0.618, 0.43, 1.77]], "Si": [[1.752, 4.958, 5.763], [8.345, 1.841, 10.85], [7.053, 10.751, 8.126], [1.264, 10.062, 5.267], [4.479, 3.986, 6.26], [0.548, 3.284, 7.871], [5.07, 8.262, 4.188], [0.172, 8.377, 2.981], [9.569, 10.52, 6.586], [7.206, 7.501, 1.024], [8.744, 3.208, 2.501], [0.414, 1.942, 2.188], [2.938, 7.809, 6.369], [1.531, 6.039, 0.611], [5.585, 0.864, 10.6], [4.386, 3.015, 1.225], [4.436, 5.997, 0.454], [9.979, 10.714, 9.542], [8.697, 6.218, 3.302], [1.571, 3.217, 10.798], [8.307, 3.256, 8.089], [4.479, 6.279, 8.49], [6.454, 5.852, 5.139], [6.618, 10.554, 1.49], [10.972, 5.383, 3.21], [6.295, 1.806, 6.265], [2.987, 8.226, 1.859], [8.789, 8.521, 8.21], [7.238, 6.217, 7.99]]}}, "structure_relaxed_by_dft": {"cubic_cell_side_angstrom": 10.971, "positions_angstrom": {"Al": [[1.047, 10.198, 0.637], [7.126, 10.741, 4.55], [3.022, 1.461, 3.585], [10.001, 7.896, 0.108]], "B": [[1.188, 1.133, 6.031], [3.718, 10.532, 1.52], [6.011, 2.387, 3.426]], "N": [[3.035, 6.784, 0.982], [10.244, 6.995, 3.391], [2.754, 9.607, 0.894], [5.026, 10.838, 0.895], [8.995, 0.145, 8.11], [2.115, 0.578, 5.125], [4.695, 2.421, 2.865], [5.927, 0.454, 9.056], [9.41, 4.742, 2.802]], "O": [[0.457, 6.991, 10.893], [5.783, 6.87, 0.62], [8.497, 7.069, 0.178], [9.492, 9.034, 9.666], [1.64, 2.423, 3.117], [4.039, 5.676, 9.893], [7.56, 7.049, 2.536], [7.287, 9.131, 8.115], [9.524, 0.756, 10.69], [4.361, 8.428, 2.723], [2.335, 6.459, 5.731], [3.574, 7.462, 7.824], [1.058, 5.362, 2.032], [1.717, 4.788, 10.6], [0.646, 4.819, 4.594], [7.551, 4.655, 8.148], [5.73, 4.392, 5.309], [6.233, 1.539, 4.638], [1.129, 4.674, 7.243], [4.406, 5.008, 7.476], [0.984, 2.246, 6.696], [3.033, 3.948, 5.512], [3.427, 0.018, 2.753], [7.175, 0.776, 0.382], [7.965, 5.74, 4.658], [8.52, 3.016, 0.914], [1.211, 2.748, 9.251], [5.298, 2.427, 0.005], [1.751, 8.927, 6.318], [0.232, 9.535, 4.141], [5.458, 6.687, 4.207], [4.633, 4.605, 1.25], [7.151, 9.123, 0.989], [7.618, 2.515, 6.799], [0.342, 2.814, 0.797], [9.914, 2.149, 2.932], [9.909, 3.367, 7.934], [4.886, 2.466, 6.725], [9.709, 8.914, 6.934], [7.266, 0.065, 2.833], [6.28, 9.24, 4.455], [0.192, 0.004, 6.313], [7.201, 3.023, 3.077], [6.002, 6.713, 8.874], [7.962, 2.493, 9.453], [0.545, 10.457, 9.911], [8.723, 10.808, 5.274], [8.65, 6.925, 8.291], [6.629, 6.595, 6.539], [6.535, 0.185, 6.569], [2.901, 2.626, 0.578], [4.012, 8.481, 5.383], [1.732, 7.977, 2.887], [10.688, 8.961, 1.445], [0.624, 0.423, 1.765]], "Si": [[1.756, 4.962, 5.757], [8.351, 1.839, 10.851], [7.054, 10.75, 8.122], [1.261, 10.057, 5.274], [4.472, 3.975, 6.26], [0.554, 3.286, 7.865], [5.065, 8.263, 4.179], [0.169, 8.386, 2.978], [9.562, 10.523, 6.576], [7.203, 7.502, 1.021], [8.738, 3.203, 2.519], [0.414, 1.933, 2.197], [2.938, 7.813, 6.36], [1.535, 6.035, 0.622], [5.59, 0.879, 10.584], [4.379, 3.012, 1.241], [4.434, 5.994, 0.46], [9.974, 10.709, 9.528], [8.695, 6.221, 3.302], [1.568, 3.207, 10.8], [8.306, 3.247, 8.08], [4.478, 6.273, 8.488], [6.444, 5.847, 5.134], [6.611, 10.553, 1.491], [10.967, 5.384, 3.215], [6.278, 1.785, 6.273], [2.988, 8.23, 1.853], [8.782, 8.509, 8.207], [7.234, 6.206, 7.981]]}}, "run_times": ["melt and quench on the learned potential PET-MAD-S 1.6 (with VASP's single points, to correct its pressure), 6 runs (100 to 102 atoms): 2,830 to 3,254 s each on 4 vCPUs (Intel Xeon).", "r²SCAN+rVV10 relaxation in VASP, 6 runs (100 to 102 atoms): 194 to 433 s each on 16 vCPUs (AMD EPYC, Intel Xeon).", "r²SCAN response to a field in VASP, 4 runs (100 to 102 atoms): 553 to 1,516 s each on 16 vCPUs (AMD EPYC, Intel Xeon).", "r²SCAN+rVV10 force constants in VASP, 4 runs (100 to 102 atoms): 513 to 778 s each on 16 vCPUs (AMD EPYC, Intel Xeon).", "r²SCAN+rVV10 elastic constants in VASP, 6 runs (100 to 102 atoms): 506 to 878 s each on 16 vCPUs (AMD EPYC, Intel Xeon).", "HSE06 levels in VASP, 4 runs (100 to 102 atoms): 123 to 153 s each on 16 vCPUs (AMD EPYC, Intel Xeon).", "r²SCAN optical spectrum in VASP, 4 runs (100 to 102 atoms): 347 to 628 s each on 16 vCPUs (AMD EPYC, Intel Xeon).", "r²SCAN response to a field in VASP (again, by damped steps, as the Born charges had missed their sum rule), 2 runs (100 to 102 atoms): 1,384 to 2,015 s each on 16 vCPUs (AMD EPYC)."]}